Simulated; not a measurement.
{"formula": "ThU4O10", "space_group": "C2", "property": "relaxed structure and formation energy", "method": {"name": "r²SCAN+U (U = 1 eV on uranium)", "program": "dft", "known_error": "On oxides and halides of Ce and uranium in our tests, it missed measured formation enthalpies by 0.04 eV per atom on average."}, "notes": ["A learned potential took the relaxation's first steps, and DFT finished it. No distortion of lower symmetry was looked for, except any that an order of spins or orbitals brings, so the crystal may be unstable against one.", "The values with spin–orbit coupling rest on a further run, with no atom moved and the spins started along c. All the others leave it out.", "The hull is built from a list of measured and predicted phases of these elements, in the same method. Most of those were relaxed by a learned potential and then loosely by DFT, which in a few left the potential's cell as it was.", "The energies of the metals with a U, and of O₂, F₂ and Cl₂, each have a shift that is fitted to measured formation enthalpies.", "A label such as U1 counts that element's sites, in the structure's order.", "The formation energy is relative to fcc Th, uranium's fitted energy and O₂'s fitted energy.", "The moments on uranium are the spins alone, without the orbital moment, which opposes the spin and is usually as large or larger. The real moments on uranium, and their order, may be quite different, or they may vanish.", "Thorium and uranium have no stable isotopes, so this crystal is radioactive.", "The formation energy isn't corrected for spin–orbit coupling.", "In our tests on UO₂, CeO₂ and CeF₃, the gap in r²SCAN+U was about 1 to 3 eV too narrow (against the measured gaps in Chen and Kaltsoyannis, J. Phys. Chem. C 126, 11426, 2022; Lukens et al., Chemical Science, 2023; and Itoh et al., Journal of Luminescence, 2009).", "With spin–orbit coupling a gap in r²SCAN+U is usually too narrow, so it needn't be nearer the real one than the gap without.", "r²SCAN+U can choose the wrong magnetic order, or give one to a crystal that really has none."], "caution": "Some of these results are doubtful; see the notes after them.", "structure": {"cell": {"a": 27.703, "b": 3.904, "c": 3.903, "beta": 98.02}, "sites": [["Th", "2a", 0, 0, 0], ["U", "4c", 0.1012, 0.4839, 0.6149], ["U", "4c", 0.2003, 0.9859, 0.2153], ["O", "4c", 0.0514, 0.005, 0.5481], ["O", "4c", 0.0514, 0.5028, 0.0449], ["O", "4c", 0.1507, 0.4604, 0.1859], ["O", "4c", 0.1508, 0.9604, 0.6859], ["O", "4c", 0.25, 0.0102, 0.7491]], "relaxed_in": "r²SCAN+U (U = 1 eV on uranium)", "before_relaxation": {"source": "a calculated one from the Materials Project", "space_group": "I4/mmm", "cell": {"a": 3.863, "c": 27.356}, "sites": [["Th", "2a", 0, 0, 0], ["U", "4e", 0, 0, 0.2008], ["U", "4e", 0, 0, 0.3977], ["O", "4d", 0, 0.5, 0.25], ["O", "8g", 0, 0.5, 0.0521], ["O", "8g", 0, 0.5, 0.1509]]}}, "values": {"formation_energy_eV_per_atom": -3.809, "energy_above_hull_meV_per_atom": 6, "band_gap_eV": 1.24, "gap_is_direct": false, "least_direct_gap_eV": 1.41, "density_g_per_cm3": 10.68, "volume_Å3_per_atom": 13.93, "magnetic_order": "ferromagnetic", "kind_of_order_is_decided_in_this_method": false, "net_moment_μB_per_formula_unit": 8.0, "band_gap_with_spin_orbit_eV": 1.11, "dimensions_of_bonding": 3, "is_polar": true, "nearest_neighbours_Å": {"U–O": 2.3, "Th–O": 2.4}, "neighbours": {"Th": "8 O (4 at 2.40 and 4 at 2.42 Å) [ThO₈ cube]", "U1 and U2": "8 O at 2.30 to 2.46 Å [UO₈ cube]", "O1 and O2": "2 U at 2.32 to 2.45 Å and 2 Th at 2.40 to 2.42 Å", "O3, O4 and O5": "4 U at 2.30 to 2.46 Å"}, "shortest_distances_of_other_pairs_Å": {"U–U": 3.82, "Th–U": 3.86, "Th–Th": 3.9}, "lowest_mixture_of_other_formulas": [{"formula": "UO2", "space_group": "Cmce", "share_of_atoms": 0.8, "formation_energy_eV_per_atom": -3.696, "structure_is_from": "our own calculations"}, {"formula": "ThO2", "space_group": "Fm-3m", "share_of_atoms": 0.2, "formation_energy_eV_per_atom": -4.293, "structure_is_from": "the Materials Project"}], "energy_above_that_mixture_meV_per_atom": 6}, "notes_on_the_results": {"notes": ["The crystal's relaxation began in space group I4/mmm with 15 atoms in the primitive cell, and didn't keep that symmetry.", "Through its 8 O, Th shares edges with 4 Th and 8 U. Through its 8 O, U1 shares edges with 4 Th and 8 U. Through its 8 O, U2 shares edges with 12 U.", "No other structure of this formula was found to lie lower.", "The magnetic order is undecided, since an order that lay near or below parallel spins in rougher runs has no final run on this structure.", "Occupations of the f shells' natural orbitals, out of 1 for each spin, with U = 1 eV on uranium: U2, majority 0.99, 0.98, 0.15, 0.11, 0.06, 0.05 × 2 and minority 0.12, 0.06, 0.05 × 2, 0.04, 0.03 × 2; U1, majority 0.99, 0.98, 0.15, 0.11, 0.06, 0.05 × 2 and minority 0.12, 0.06, 0.05 × 2, 0.04 × 2, 0.03. These 5f orbitals are found without spin–orbit coupling, which would mix them, so the real states are combinations of them.", "The electrons with a U may settle in several states, and this is the lowest that a search found in this cell. The orbitals with a U have less symmetry than the starting structure, and the atoms were free to follow. An order of f orbitals can distort a crystal far more here than it really does.", "The band gap is indirect, from Γ to the zone-boundary point k = (0.5, 0.5, −0.5). Both edges of the gap belong to the majority spin. The least direct gap within one spin lies at the zone-boundary point k = (0, 0, 0.5). Here k is in the reciprocal axes of the conventional cell."]}, "run_times": {"relaxation_and_ground_state": ["The learned potential PET-OMat, first guess at the structure, which DFT may not use (15 atoms): 5 s on 4 vCPUs (AMD EPYC).", "r²SCAN+U single point, 46 runs: from 13 s (15 atoms, 25 k-points, light settings) to 11 min (30 atoms, 15 k-points, spin-polarised, light settings) on 4 vCPUs, summing to 73 min.", "r²SCAN+U single point, 18 runs (spin-polarised): from 19 s (30 atoms, 30 k-points, light settings) to 17 min (30 atoms, 96 k-points) on 16 vCPUs, summing to 83 min.", "r²SCAN+U single point, 2 runs (30 atoms, 96 k-points, spin-polarised): 14 to 39 min each on 32 vCPUs.", "r²SCAN+U search for the lowest filling of the orbitals, 3 runs (spin-polarised, light settings): from 2.7 min (15 atoms, 20 k-points) to 15 min (30 atoms, 10 k-points) on 4 vCPUs (Intel Xeon), summing to 27 min.", "r²SCAN+U relaxation (15 atoms, 49 k-points, spin-polarised, 6 steps): 4.4 min on 4 vCPUs (Intel Xeon).", "r²SCAN+U relaxation, 5 runs (spin-polarised): from 1.8 min (15 atoms, 196 k-points, 2 steps) to 39 min (30 atoms, 36 k-points, 9 steps) on 16 vCPUs, summing to 54 min.", "r²SCAN+U relaxation, 2 runs (spin-polarised): 34 min (30 atoms, 96 k-points, 6 steps) and 2.2 h (60 atoms, 84 k-points, 5 steps) on 32 vCPUs (Intel Xeon).", "r²SCAN+U relaxation, with its SCF unconverged, 2 runs (30 atoms, spin-polarised): 2.0 min (36 k-points) and 18 min (96 k-points) on 16 vCPUs (Intel Xeon).", "r²SCAN+U single point, with its SCF unconverged, 2 runs (30 atoms, 96 k-points, spin-polarised): 23 to 26 min each on 16 vCPUs (Intel Xeon).", "r²SCAN+U single point with band energies, 2 runs (15 atoms, 196 k-points, spin-polarised): 73 s (bands at 88 k-points) and 2.1 min (bands at 53 k-points) on 16 vCPUs.", "r²SCAN+U single point with band energies (15 atoms, 25 k-points, bands at 18 k-points, spin-polarised): 87 s on 4 vCPUs (Intel Xeon).", "r²SCAN+U+SOC single point with band energies, 2 runs (15 atoms, 25 k-points): 1.9 min (bands at 18 k-points) and 24 min (with a search for the band edges over many further k-points) on 16 vCPUs.", "Together these used 187 vCPU-hours."]}}